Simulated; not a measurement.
{"series": "The hops that limit the travel of guests between the sites in In0.5Ga0.5As ordered in (001) planes, at the charge +2", "what_changes": "the guest", "about": "These values are gathered from the members' own records, and the series may have further members that aren't given here. A pair of members is compared in the methods that have both. The methods disagree on it if two put it in opposite orders, each by more than any stated margin, and it's otherwise too close to tell if one is within that margin. Signs are counted likewise. A percentage is null where the mean size is within the margin. Agreement between methods doesn't show that they're right.", "quantities": [{"quantity": "the migration volume, in Å³", "methods_and_checks": ["Plane-wave PAW DFT, from supercells' stresses, with each method on its own lattice. This kind missed its check against measurements. The main methods missed five measured migration volumes, all small, by 93% of their mean size on average. Only one was in a host with a gap, germanium, where r²SCAN has the right sign but over twice the size. No saddle's anisotropy was checked. A migration volume can depend on the supercell's size, mostly in oxides and Ge. In r²SCAN a larger supercell changed 13 of 77 migration volumes by over 10% and 0.5 Å³, with a median of 19% among those. Ten of them were among the 32 in oxides, and two among the five in Ge."], "members": [{"member": "an interstitial Be", "r²SCAN": 1.4, "HSE06": 1.1, "PBEsol": -0.1}, {"member": "an interstitial C", "r²SCAN": 3.7, "HSE06": 4.0, "PBEsol": 4.0}, {"member": "an interstitial Ca", "r²SCAN": 6.8, "HSE06": 6.9, "PBEsol": 6.6}, {"member": "an interstitial Ge", "r²SCAN": 3.1, "HSE06": 3.0, "PBEsol": 1.2}, {"member": "an interstitial Hf", "note": "The atom that moves most is Ga.", "r²SCAN": -7.6, "HSE06": -8.0, "PBEsol": -11.8}, {"member": "an interstitial Mg", "r²SCAN": 3.3, "HSE06": 3.2, "PBEsol": 3.1}, {"member": "an interstitial Mn", "r²SCAN": 3.1, "HSE06": 3.1, "PBEsol": 3.5}, {"member": "an interstitial Ru", "note": "By the search, a change of spin on the way could lower the barrier.", "r²SCAN": 14.4, "HSE06": 14.2, "PBEsol": 13.0}, {"member": "an interstitial Si", "note": "The atom that moves most is Ga.", "r²SCAN": 5.7, "HSE06": 5.8, "PBEsol": 4.8}, {"member": "an interstitial Ti", "r²SCAN": 12.2, "HSE06": 11.6, "PBEsol": 12.8}, {"member": "an interstitial Zn", "r²SCAN": -4.0, "HSE06": -4.2, "PBEsol": -4.2}, {"member": "an interstitial Zr", "note": "The atom that moves most is Ga.", "r²SCAN": -7.9, "HSE06": -7.9, "PBEsol": -11.6}, {"member": "an interstitial vanadium", "r²SCAN": 12.9, "HSE06": 12.9, "PBEsol": 13.1}], "agreement": {"margin": 0.7, "all methods": {"on_each_member's_sign": {"agree": 12, "disagree": 0, "too_close_to_tell": 1}, "on_each_pair's_order": {"agree": 68, "disagree": 0, "too_close_to_tell": 10}}, "HSE06 against r²SCAN": {"on_each_member's_sign": {"agree": 13, "disagree": 0}, "on_each_pair's_order": {"agree": 70, "disagree": 0, "too_close_to_tell": 8}, "mean_difference": -0.108, "mean_absolute_difference_as_percent_of_the_mean_size": 2.8, "mean_absolute_difference_in_changes_between_members_as_percent_of_their_mean_size": 3.3}, "PBEsol against r²SCAN": {"on_each_member's_sign": {"agree": 12, "disagree": 0, "too_close_to_tell": 1}, "on_each_pair's_order": {"agree": 68, "disagree": 0, "too_close_to_tell": 10}, "mean_difference": -0.977, "mean_absolute_difference_as_percent_of_the_mean_size": 18.2, "mean_absolute_difference_in_changes_between_members_as_percent_of_their_mean_size": 20.5}}}]}